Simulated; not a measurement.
{"formula": "KNaLaNbO5", "space_group": "P4/nmm", "property": "point defect", "of": {"defect": "Mg on Na's site"}, "method": {"name": "r²SCAN supercell at one k-point, searched from several starting structures in PBEsol, corrected for its size, and set against HSE06's band edges", "program": "VASP 6.6.1, with our DFT code for the band edges and the permittivity, and pydefect 0.10.1 for the correction"}, "notes": ["Charges from +1 to −1 were calculated, in a supercell of 72 atoms whose images lie 11.6 Å apart. There, at one mean-value k-point, away from Γ, VASP relaxed twelve defect structures with PBEsol, and then, with r²SCAN, the best at each charge that the defect held. A relaxation stops, often at its first step in the second functional, once it is predicted to gain under 4 meV more in the first or 8 meV in the second, and that gain is counted. One that runs out of steps may have up to 50 meV left. The size correction (after Kumagai and Oba) uses a static permittivity of 13.7 to 13.9 by axis.", "Only the nearest neighbours are listed, so longer bonds may be left out. In such a compound of Nb, HSE06's gap may be too wide as well as too narrow, and the levels' depths err with it. The edges' error also passes into the formation energies of charged states, and of those with a shallow or localised carrier.", "The remaining notes are on the crystal's structure and ground state.", "In a wide-gap oxide of Ti, V, Nb, Ta, Mo or W, the gap in r²SCAN is typically 0 to 15% below the measured edge of absorption, by our tests."], "caution": "Some of these results are doubtful; see the notes after them.", "values": {"host_band_gap_eV": 5.07, "stable_charges": [1, 0], "further_charges_may_be_stable": true, "transition_levels": [{"charges": "+1/0", "above_valence_band_eV": 4.02, "below_conduction_band_eV": 1.04, "kind": "electron localised at the defect"}], "formation_energy_with_fermi_level_at_valence_band_top_eV": {"+1": -3.4, "0": 0.62}, "formation_energy_with_fermi_level_in_mid_gap_eV": -0.86, "growth_for_these_energies": {"favours_the_defect": "most", "chemical_potentials_from_elements_at_0_K_eV": {"Mg": -1.22, "Na": -0.41}, "in_equilibrium_with": ["solid K₃NbO₄ (structure by analogy)", "solid KLa₂NbO₆ from the Materials Project", "solid MgO from the Materials Project", "solid NaNbO₂ from the Materials Project"]}, "unpaired_electrons": {"+1": 0, "0": 1}, "capture_of_a_carrier": {"charge_before": 0, "captures": "hole", "zero_phonon_line_eV": 4.02, "relaxation_energy_eV": 1.12, "mean_phonon_energy_meV": 70, "huang_rhys_factor": 16.0, "classical_barrier_to_nonradiative_capture_eV": 1.88, "emission_peak_if_radiative_eV": 2.9, "emission_width_at_300_K_eV": 0.71}}, "structure": {"origin_choice": 2, "cell": {"a": 5.796, "c": 8.271}, "sites": [["K", "2a", 0.75, 0.25, 0], ["Na", "2c", 0.25, 0.25, 0.2413], ["La", "2b", 0.75, 0.25, 0.5], ["Nb", "2c", 0.25, 0.25, 0.747], ["O", "2c", 0.25, 0.25, 0.9686], ["O", "8j", 0.0216, 0.0216, 0.6762]], "relaxed_in": "r²SCAN", "starting_structure": "a measured one from the Crystallography Open Database"}, "ground_state": {"method": "r²SCAN", "program": "our DFT code", "energy_above_hull_meV_per_atom": 0, "magnetic_order": "none"}, "notes_on_the_results": {"notes": ["Aligned by the mean electrostatic potential, HSE06's valence-band top lies 0.71 eV below r²SCAN's, and its conduction-band bottom 0.31 eV above r²SCAN's, whose gap is 4.05 eV with the supercell's settings. Unless it is said below, a deep level stays put while those edges move, so its depth changes by that edge's shift.", "At the level (+1/0) the electron is localised on a single Nb (one with 5 O neighbours). Its energy is taken from the orbital that it fills, in the distorted cell with that orbital empty, since r²SCAN would spread it out, and moves with the conduction-band bottom from r²SCAN to HSE06. It isn't known whether the defect can turn negative, since no starting structure put a second electron into the first one's distortion.", "At a charge of +1, it has 5 O at 2.06 to 2.15 Å, where Na had 5 O at 2.25 to 2.33 Å. At a charge of 0 the defect has the localised electron. 77% of its orbital is on one Nb. The Nb's 5 bonds to O, of 1.90 to 1.97 Å, lengthen by between 0.01 and 0.09 Å.", "At a charge of 0 the defect can capture a hole from the valence-band top, which frees 4.02 eV. The atoms then move, by 1.9 amu^½ Å in mass-weighted distance, and give 1.12 eV to phonons, so the emission peaks at 2.90 eV. Of that relaxation, 0.39 eV is the correction for the cell's size, mostly for the ions' polarisation beyond it. The motion and its forces are only those within the cell. By the forces that set off that motion, the phonons' mean energy is 70 meV, and so the Huang–Rhys factor is 16. That makes the band 0.66 eV wide at half its height in the cold, and 0.71 eV at 300 K. The two states' parabolas cross 1.9 eV up, which is the classical barrier to capture without light. Any error in HSE06's gap passes into these energies. Stiff modes rule the phonons' mean energy, so the Huang–Rhys factor is a lower bound. The hole is taken from its band's edge, though by this method it first traps itself in this crystal, by 0.96 eV, which would lower the zero-phonon line by as much. In our tests in GaN, this method's emission peaks were 0.15 to 0.9 eV too low.", "Much of the conduction-band bottom lies on La, whose 4f levels r²SCAN misplaces, so the defect's levels are less sure than usual. At a charge of −1 the extra electrons spread widely from each of the search's usual starting structures that settled in PBEsol, whose conduction band lies too low. So four distorted starting structures were relaxed again at a k-point where that band lies 0.20 eV higher. The lowest structure that kept those electrons localised was relaxed in r²SCAN at the usual k-point, and kept them there too.", "These further numbers aren't settled. A state at a charge of −1 isn't counted, since this method can't put a further, loosely held electron on the same footing as the trapped first one. If it is counted, then by r²SCAN's own states, at +1, 0 and −1, without the trapped one, (+1/−1) lies 0.41 eV below the conduction-band bottom.", "By this method an electron also traps itself in the perfect crystal, by 0.66 eV, so no more than the rest of its depth binds it to the defect.", "O₂ is taken as no richer than at 1000 K and 1 bar, and all else is at 0 K. With the Fermi level less than 3.40 eV above the valence-band top its energy is below zero, so it would form until it had pushed the Fermi level back."], "on_the_method": {"known_error": "Twenty donors' levels were 0.15 eV from measured ones on average, but the seven deeper than 0.1 eV were 0.4 off and the worst 1.4; formation energies were 0.5 eV off for Schottky and Frenkel pairs, nearly all in halides, and a like calculation of neutral oxygen vacancies was 0.8 eV off."}}, "run_times": {"this_property": ["Our DFT code, r²SCAN single point (18 atoms, 36 k-points): 7 s on 4 vCPUs (Intel Xeon 6975P-C).", "Our DFT code, HSE06 single point (18 atoms, 32 k-points): 42 s on 16 vCPUs (AMD EPYC).", "Our DFT code, r²SCAN single point with band energies (18 atoms, 64 k-points, bands at 4 k-points): 12 s on 4 vCPUs (AMD EPYC).", "Our DFT code, r²SCAN DFPT Γ-point phonons, permittivity and Born charges with their ground state (18 atoms, 36 k-points, further k-points of its own for the field's response): 37 s on 16 vCPUs (AMD EPYC).", "pydefect, finite-size charge corrections, 20 runs: 2 to 3 s each on 4 vCPUs, summing to 48 s.", "Its runs, timed or not, include those on the perfect crystal, and any on an element, but not those behind its hull of competing phases."]}}